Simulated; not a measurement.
{"formula": "Mg2Ir3Si", "space_group": "R-3m", "property": "optical response and colour of a metal", "method": {"name": "r²SCAN", "program": "dft", "known_error": "In our tests on 21 metals, its reflectance near 633 nm missed the measured one by 4 percentage points in the median, but by 19 to 28 in copper, TiN and AuAl₂, and in an earlier test by 38 in VN."}, "notes": ["The spectrum is that of independent particles, without local fields or spin–orbit coupling. The free electrons' damping isn't calculated, but taken as 0.1 eV. The transitions between bands are smeared by 0.1 eV, and their lifetimes, which would smooth peaks and dips, are left out.", "A reflectance is a flat surface's at normal incidence, and the colour is that of its mirror reflection in daylight. They and ε are means over polarisations. The film is free-standing and has that mean ε, and the sunlight is AM1.5G. The sphere is far smaller than the wavelength, and a value for a range is a mean over photon energy. The dip is the lowest clear local minimum from 390 to 750 nm, and its place is only rough.", "The lowest plasmon is taken as the first energy at which ε₁ rises through zero with an ε₂ under 2, or under 5 if that zero is sharp. The strongest peak of energy loss can lie far higher. Over 8 eV ε₁ often grazes zero, so the plasmon can be many eV wide, and another zero could have counted. Its energy hasn't been tested against measurement."], "values": {"unscreened_plasma_energy_of_free_electrons_eV": 3.67, "least_unscreened_plasma_energy_over_polarisations_eV": 2.93, "polarisation_of_plasmon_and_onset": "along c", "lowest_plasmon_eV": 21.33, "interband_onset_eV": null, "reflectance_percent": {"450 nm": 54, "550 nm": 56, "633 nm": 57, "650 nm": 57}, "permittivity_at_633_nm": {"ε1": -0.42, "ε2": 24}, "dip_in_reflectance": {"wavelength_nm": 450, "reflectance_percent": 54}, "interband_ε2": {"0.5 eV": 83, "0.75 eV": 51, "1 eV": 37, "1.25 eV": 31, "1.5 eV": 27, "2 eV": 23, "3 eV": 16, "5 eV": 5.7}, "plasmonic_quality_−ε1/ε2_at_633_nm": 0.02, "colour_CIELAB": {"L*": 80, "a*": 0, "b*": 1, "C*": 1}, "sunlight_absorbed_by_an_opaque_piece_percent": 40, "daylight_through_a_10_nm_film_percent": 20, "width_of_hyperbolic_range_eV": 0.0, "absorption_of_a_small_sphere_in_water_um2_per_um3": {"400 to 700 nm": 14, "700 to 1350 nm": 4.8}, "mean_interband_ε2_from_800_to_2500_nm": 43}, "structure": {"cell": {"a": 5.358, "c": 11.208}, "sites": [["Mg", "6c", 0, 0, 0.3751], ["Ir", "9d", 0.5, 0, 0.5], ["Si", "3a", 0, 0, 0]], "relaxed_in": "r²SCAN", "starting_structure": "a calculated one from the Alexandria database"}, "ground_state": {"method": "r²SCAN", "program": "dft", "energy_above_hull_meV_per_atom": 85, "magnetic_order": "none"}, "notes_on_the_results": {"notes": ["The free electrons' plasma energy is 3.67 eV (2.9 across c and 4.8 along c). The plasmon is given for light polarised along c, where the crystal conducts best. That polarisation's ε₁ first rises through zero at 1.40 eV, but with an ε₂ of 23 that is too damped to count as a plasmon. The lowest zero that is sharp, or has little loss, is the plasmon at 21.33 eV.", "Up to 8 eV, the mean ε₂ of the transitions between bands has local peaks of 88 at 0.4 eV and 6.3 at 6.1 eV. For light polarised along c, the ε₂ of the transitions between bands is already over 1 at 0.3 eV, the lowest energy that is looked at, so no onset is given. A clear window, in which it stays under 1 just above the plasmon, is looked for only where the plasmon lies under 5 eV.", "At 633 nm, by axis, ε is −3.4 + 22i across c and 5.5 + 27i along c. Depending on the polarisation, it reflects 58% across c and 56% along c, a contrast of 3 points by the unrounded values.", "The absorption of a small sphere of it in water has no strong, clear peak between 0.5 and 5 eV, but rises to 70 μm² per μm³ by 5 eV. The sphere's plasmon needs ε₁ near −3.5 and a small ε₂.", "From 4.36 eV to 6.40 eV, ε₁ is negative for one polarisation and positive for another, and that is the widest of several such stretches. But to count as hyperbolic it has to be larger in size than ε₂ in both, and no such range is 0.05 eV wide. Within that stretch it comes nearest at 5.39 eV, where ε is 2.2 + 5.2i across c and −1.8 + 4.2i along c.", "The remaining notes are on the crystal's structure and ground state.", "The crystal lies 85 meV per atom above another structure of this formula, one built by analogy with a form of Mg₂Ir₃Sn, in space group Cmmm."]}, "run_times": {"this_property": ["r²SCAN single point with independent-particle optics (6 atoms, 676 k-points, 44 empty bands, k·p interpolation between the k-points): 22 min on 4 vCPUs (AMD EPYC)."]}}